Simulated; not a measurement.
{"formula": "Ag2AsSe5", "space_group": "P1", "property": "Bader charges", "method": {"name": "r²SCAN+rVV10, with Bader's analysis of the density", "program": "our DFT code", "known_error": "In our tests on over 100 crystals, our DFT code's and VASP's mean charges of an element differed by 0.01 e in the median, and by about 0.3 e at most, in perchlorates, where our DFT code's match a calculation with all the electrons."}, "notes": ["Sites are numbered by element in the order of the structure's list, and are given only where an element's atoms differ by 0.05 e or more.", "A Bader charge is not an oxidation state: in a salt it's usually smaller, and in an alloy it also counts how the atoms share the space.", "Our own script averages the atoms' charges, and gives any maximum of the density on a bond between two like atoms of a non-metal or metalloid to those atoms.", "Electrons between the atoms, as in an electride, count as an atom's unless the density has a maximum there."], "values": {"mean_charges_e": {"Ag": 0.36, "As": 0.48, "Se": -0.24}, "charges_of_unlike_sites_e": {"Se1": -0.19, "Se2": -0.24, "Se3": -0.15, "Se4": -0.17, "Se5": -0.44}, "mean_basin_volumes_Å3": {"Ag": 22.0, "As": 24.9, "Se": 29.6}}, "structure": {"cell": {"a": 5.564, "b": 6.197, "c": 7.408, "alpha": 64.46, "beta": 71.89, "gamma": 79.84}, "sites": [["Ag", "1a", 0, 0, 0], ["Ag", "1a", 0.4497, 0.4781, 0.3789], ["As", "1a", 0.5155, 0.5691, 0.9369], ["Se", "1a", 0.0416, 0.2472, 0.6142], ["Se", "1a", 0.1848, 0.9043, 0.3044], ["Se", "1a", 0.5283, 0.1459, 0.1895], ["Se", "1a", 0.7124, 0.5371, 0.5994], ["Se", "1a", 0.868, 0.574, 0.0458]], "relaxed_in": "r²SCAN+rVV10", "starting_structure": "a calculated one from the Alexandria database"}, "ground_state": {"method": "r²SCAN+rVV10", "program": "our DFT code", "energy_above_hull_meV_per_atom": 148, "magnetic_order": "none"}, "run_times": {"this_property": ["Our DFT code, r²SCAN+rVV10 single point with Bader charges (8 atoms, 432 k-points): 35 s on 16 vCPUs (AMD EPYC)."]}}